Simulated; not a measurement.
{"formula": "BaS2", "space_group": "Immm", "property": "dielectric response", "method": {"name": "r²SCAN perturbation theory for the field, and r²SCAN+rVV10 finite displacements for the vibrations, at 0 K", "program": "dft", "known_error": "In our tests against measurements, in r²SCAN, electronic permittivities of main-group and closed-shell compounds were typically 4% too high (65 crystals), and static ones under 20 were 4% off (85, mostly measured at room temperature)."}, "notes": ["In our tests on crystals that have gaps under 1.5 eV and no Pb or Bi, the electronic permittivity was up to 40% off.", "The indices and the reflectance, at normal incidence, hold well below the gap and above the vibrations, and the polarisability is by Clausius and Mossotti's relation. A single permittivity is a mean over directions, and the single index and the reflectance follow from the mean electronic permittivity. The principal indices are listed lowest first, and the birefringence is their spread.", "Tensors have x along a and y in the plane of a and b, and a Born tensor is that of the atom at its site's listed position, with a row for each direction of the field.", "The listed frequencies are harmonic, at Γ and transverse, with each degenerate set given once. Stability away from Γ wasn't calculated.", "The remaining notes are on the crystal's structure and ground state.", "The gap in r²SCAN+rVV10 is typically 20 to 30% too narrow, by our tests."], "structure": {"cell": {"a": 5.315, "b": 5.622, "c": 6.036}, "sites": [["Ba", "2a", 0, 0, 0], ["S", "4f", 0.3015, 0.5, 0]], "relaxed_in": "r²SCAN+rVV10", "starting_structure": "a calculated one from the Alexandria database"}, "values": {"static_permittivity": 9.53, "electronic_permittivity": 4.4, "ionic_permittivity": 5.13, "refractive_index": 2.1, "principal_refractive_indices": [1.995, 2.011, 2.278], "birefringence": 0.283, "reflectance_below_the_gap": 0.126, "electronic_polarisability_Å3_per_formula_unit": 11.4, "static_permittivity_tensor": [[11.6, 0, 0], [0, 8.01, 0], [0, 0, 9.02]], "electronic_permittivity_tensor": [[5.19, 0, 0], [0, 3.98, 0], [0, 0, 4.05]], "born_charges_e": [{"site": "Ba", "mean": 2.69, "tensor": [[2.24, 0, 0], [0, 2.72, 0], [0, 0, 3.12]]}, {"site": "S", "mean": -1.35, "tensor": [[-1.12, 0, 0], [0, -1.36, 0], [0, 0, -1.56]]}], "infrared_active_frequencies_cm-1": [99, 151, 156], "permittivity_that_each_adds": [2.12, 1.34, 1.66], "other_optical_frequencies_cm-1": [146, 165, 485], "highest_polar_longitudinal_frequency_cm-1": 233}, "measured": ["Measured on BaS2 (C2/c): highest zone-centre phonon 474 cm⁻¹ (nanostructure, Raman)."], "ground_state": {"method": "r²SCAN+rVV10", "program": "dft", "energy_above_hull_meV_per_atom": 49, "magnetic_order": "none"}, "notes_on_the_results": {"notes": ["Of the 5.13 that the ions add to the mean permittivity, 2.12 comes from the vibration at 99 cm⁻¹ (kinetic energy 68% S and 32% Ba), 1.66 from that at 156 cm⁻¹ (68% S and 32% Ba) and 1.34 from that at 151 cm⁻¹ (68% S and 32% Ba). The polar vibrations' mean frequency, weighted by what each adds and taken over inverse squares, is 122 cm⁻¹.", "The lowest optical vibration's kinetic energy is 68% S and 32% Ba, and the highest one's 100% S.", "The structure's symmetry forbids piezoelectricity.", "The remaining notes are on the crystal's structure and ground state.", "Another structure of this formula, a measured one (COD 2106695) in space group C2/c, lies 43 meV per atom below the crystal."]}, "run_times": {"this_property": ["r²SCAN+rVV10 finite-difference Γ-point phonons with their ground state (3 atoms, 192 k-points): 16 s on 16 vCPUs (Intel Xeon).", "r²SCAN DFPT permittivity and Born charges with their ground state (3 atoms, 192 k-points, 9×9×9 k-mesh for the density and further k-points of its own for the field's response): 80 s on 4 vCPUs (Intel Xeon).", "Together these used 9.6 vCPU-minutes."]}}